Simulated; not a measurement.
{"formula": "Rb3SrMn2F9", "space_group": "P-3m1", "property": "altermagnetism and spin splitting", "method": {"name": "r²SCAN+U (U = 1.7 eV on Mn)", "program": "dft", "known_error": "Its classing of a given order agreed with a second analysis for all 137 antiferromagnets in our tests, so it is as sure as the calculated order and structure."}, "notes": ["In the calculated order, spins are opposed in all of the Mn–Mn pairs at 4.29 Å and in none at 6.19 Å. The real crystal's pattern can be another.", "The remaining notes are on the crystal's structure and ground state.", "In our tests on five chlorides and bromides, the gap in r²SCAN with a U was up to 1.5 eV too narrow. We have tested no fluoride, whose gap may be several eV too narrow.", "r²SCAN+U can choose the wrong magnetic order, or give one to a crystal that really has none."], "structure": {"cell": {"a": 6.187, "c": 7.684}, "sites": [["Rb", "1a", 0, 0, 0], ["Rb", "2d", "1/3", "2/3", 0.3169], ["Sr", "1b", 0, 0, 0.5], ["Mn", "2d", "1/3", "2/3", 0.8453], ["F", "3e", 0.5, 0, 0], ["F", "6i", 0.1752, 0.8248, 0.6849]], "relaxed_in": "r²SCAN+U (U = 1.7 eV on Mn)", "starting_structure": "a calculated one from the Alexandria database"}, "values": {"is_altermagnet": false, "largest_spin_moment_within_a_sphere_μB": 4.24}, "ground_state": {"method": "r²SCAN+U", "program": "dft", "energy_above_hull_meV_per_atom": 32, "magnetic_order": "antiferromagnetic"}, "notes_on_the_results": {"notes": ["It isn't an altermagnet, since an inversion takes one spin's atoms to the other's, which makes the two spins' bands the same at every k-point. None of the orders that were searched is one."]}}